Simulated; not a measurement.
{"step": "Ir(hfac)(CO)2* → Ir(CF3C(O)CC(CF3)O)(CO)2* + H*", "covered_by": "CO*, 14 in the cell, or 7.7 a nm²", "abbreviations": {"hfac": "hexafluoroacetylacetonate, C5HO2F6"}, "face": "Ir(211)", "about": "Part of a network of reactions for the thermal atomic layer deposition of Ir on itself. The slab was cut from the crystal at rev-vdW-DF2's lattice (a = 3.859 Å), and is 8.5 Å thick, with its lowest 50% of atoms held. It has (111) terraces three atoms wide, between (100) steps. In rev-vdW-DF2's tests of this slab with Cl, CO and an adatom, a finer k-mesh than the energies' moved an energy of adsorption by up to 0.008 eV (0.4%), a wider cell (where the site was the same) by 0.009 eV (0.5%), and more held layers by 0.02 eV (1.2%), where the percentages are of those energies' mean size.", "method": "Plane-wave PAW DFT in our DFT code. rev-vdW-DF2 made the structures and vibrations, from starts that learned potentials proposed, and r²SCAN+rVV10, optB88-vdW and RPBE are single points on those structures. optB88-vdW is close kin to rev-vdW-DF2, so their agreement shows little. RPBE has no dispersion, so it binds large fragments too weakly, to the slab and to each other. A star marks what is adsorbed. Energies are electronic, with no zero-point energy unless they say so. PET-MAD ran with D3 dispersion. The slab is Ir120, with its lowest 60 atoms held, in a cell of 1.82 nm² by 27.5 Å, with a dipole correction. Its k-mesh is 2×2 shifted for structures and 2×2 shifted for energies, which are extrapolated from a Gaussian smearing of 0.2 eV. Each energy had a search for lower electronic states. rev-vdW-DF2's also tested for a magnet, and the other methods have spin only where it found one. In a bond or a structure the slab's atoms are marked (s) and the layer's (l), and z is from the slab's highest atom under the layer alone. Atoms count as bonded within 1.22 times the sum of their covalent radii plus 0.1 Å, and hollows of different stacking aren't told apart. Wavenumbers are with the slab held still, so by the reduced mass the stretch of a bond to one of its atoms is too low, by up to about half where that atom is much the lighter. The layer is held still too, so the stretch of a heavy atom's bond to one of its light atoms can be several times too low. The layer's copies are spectators, and whatever the equation names is added to them. Every structure has that same count, which stay whole on the slab but are arranged anew, and its energy is taken against the layer alone, as its own search arranged it, which needn't be the lowest way. What is added can squeeze the spectators into the rest of a small cell, which can cost more than on a wide face at this coverage. Only a metal atom that is added, bare or in a complex, may bond to spectators, and not if one of its ligands is their like. Any other bond to one counts as another species, and so as another step. Whether such a layer would form, or last at a process's temperature, isn't tested here. Each reactant and product is at its lowest found, in a cell of its own with the whole layer. But Ir(hfac)(CO)2* was sought by landing the free molecule, so a lower form may lie behind a barrier. A path may pass through such a form, and the values still count from the given one.", "the_layer_alone_in_rev-vdW-DF2": {"copies_by_their_bonds": {"C to 1 Ir": 14}}, "search": "The learned potential PET-MAD began 18 scans and 40 guesses with the bonds half made, tried tops in 64 further arrangements of the spectators, and refined the lowest. DFT tried 2 of its lowest paths, and a lower one may exist. Moves between sites, of the spectators too, are taken to be faster than the step.", "known_errors": ["Against 15 barriers of small molecules on Ru, Rh, Ir and NiAl, derived from measurements (three are those of functionals that match molecular beams, one of them RPBE), the mean absolute error was 0.41 eV (46% of the mean size) in rev-vdW-DF2, 0.50 (55%) in r²SCAN+rVV10, 0.35 (39%) in optB88-vdW and 0.16 (18%) in RPBE. On average rev-vdW-DF2 put the 7 from the gas 0.56 eV (77%) too low, the 5 splittings on the surface 0.29 eV (31%) too low and the 3 recombinations 0.28 eV (22%) too high. In rev-vdW-DF2, 29 differences between them of over 0.2 eV (0.87 on average) were 58% off, and 86% had the right sign. So rev-vdW-DF2 missed our pass mark (0.2 eV and 25%, with differences under 50% off and 85% right in sign). RPBE met it. Trends between faces are barely tested. No measured case had a halogen, a precursor or a large ligand, or was on Mo or a silicide.", "In all 26 whole reactions that were checked against tabulated enthalpies (of metal halides, carbonyls and RuO₄), all four methods put the way from the gaseous precursor to the film too far uphill, by a mean 1.6 to 1.9 eV a molecule (47% to 57% of the mean size). Their spread doesn't show this error, and how it's shared among the steps is unknown.", "That check is of clean faces. Among spectators only two values were checked, water's binding among O on Ru and CO's barrier to burning among O on Rh (with 0.44 of a layer, against the measured 0.5), and the mean absolute error was 0.18 eV (20% of the mean size) in rev-vdW-DF2, 0.33 (37%) in r²SCAN+rVV10, 0.18 (21%) in optB88-vdW and 0.27 (30%) in RPBE. These are too few for a pass.", "A lower arrangement may exist. A fragment that is no step's reactant has seldom had such a start.", "Of 161 random states and tops on covered faces, a search twice as long from another seed found one lower by over 0.1 eV for 29 (18%), by 1.12 eV at most, and only a higher one for 25. It found one for 1 of the 2 that had none.", "In 14 random cases with no spin in the narrower cells, VASP's r²SCAN+rVV10 gave the saddles' heights over their two ends within 0.008 eV of this program's on average (1.0% of their mean size), and 0.04 eV at worst."], "outcome": "The top is a saddle that was converged on DFT's forces, with a negative curvature along its mode. DFT relaxations from its two sides gave the structures before and after it. Those could stop at 0.05 eV/Å, so either may be a shelf and no true minimum.", "top_above_the_reactants_eV": {"covered": {"rev-vdW-DF2": 1.5, "r²SCAN+rVV10": 1.4, "optB88-vdW": 1.63, "RPBE": 1.94, "range": "0.54 eV, 33% of their mean size (0.23 eV without RPBE)"}, "clean": {"rev-vdW-DF2": 1.58, "r²SCAN+rVV10": 1.57, "optB88-vdW": 1.64, "RPBE": 1.69}}, "top_above_the_free_molecule_eV": {"covered": {"rev-vdW-DF2": 0.1, "r²SCAN+rVV10": -0.82, "optB88-vdW": 0.21, "RPBE": 4.75, "range": "5.57 eV, 379% of their mean size (1.03 eV without RPBE)", "signs": "differ"}, "clean": {"rev-vdW-DF2": -2.62, "r²SCAN+rVV10": -3.44, "optB88-vdW": -2.48, "RPBE": 0.05}}, "rise_of_the_top_from_the_clean_face_eV": {"rev-vdW-DF2": 2.72, "r²SCAN+rVV10": 2.63, "optB88-vdW": 2.69, "RPBE": 4.7, "range": "2.07 eV, 65% of their mean size (0.09 eV without RPBE)", "signs": "agree"}, "entrance": "PET-MAD pressed the molecule through the layer onto the slab and lifted it off in several ways, and DFT relaxed only the highest point of the lowest one or two, with the height of its centre held and springs that keep its bonds from stretching far, which can raise it. A point whose layer then moved by over 0.8 Å is passed over, so the easiest way in may be lower. It lay 5.0 Å from the slab, and at -0.17 eV against the free molecule in rev-vdW-DF2. So no clear barrier over the gas was seen, but the potential may hide one further in. The layer moved by up to 0.4 Å in that relaxation, so a point further in may lie higher.", "rates": {"about": "By transition-state theory, at kT/h over the highest in free energy of the top and the two sides, with no tunnelling, diffusion or count of equivalent paths. Where two fragments meet, a constant is per site, and is to be multiplied by both coverages. The adsorbate's atoms vibrate harmonically on a rigid slab, with imaginary modes and those under 50 cm⁻¹ raised to that, which understates the entropy of what is loosely bound. They leave out the layer's own vibrations and the entropy of its arrangements. The products apart have no energy here, so no rise to them is counted.", "°C": [200, 300, 400], "forward": {"rev-vdW-DF2_zero_point_change_to_the_top_eV": -0.16, "rev-vdW-DF2_prefactor_over_the_top_at_300_°C_per_s": "1.1e+13", "log10_rate_constant_per_s": {"rev-vdW-DF2": [-1.3, 1.3, 3.1], "r²SCAN+rVV10": [-0.3, 2.1, 3.8], "optB88-vdW": [-2.7, 0.1, 2.1], "RPBE": [-6.0, -2.7, -0.3], "range": [5.7, 4.8, 4.1], "range_without_RPBE": [2.4, 2.0, 1.7]}}, "from_the_gas": {"about": "Of an ideal gas that is trapped at every collision, and then either leaves or takes this step, on 15 sites a nm². It assumes a free way to where the path begins, which may be a ready hole in the layer, so the real chance may be orders of magnitude lower.", "collisions_per_site_and_s_at_10_Pa": [3800.0, 3400.0, 3200.0], "log10_chance_per_collision_if_the_way_in_is_free": {"rev-vdW-DF2": [-6.7, -6.6, -6.6], "r²SCAN+rVV10": [0.0, 0.0, -0.2], "optB88-vdW": [-7.8, -7.6, -7.4], "RPBE": [-56.2, -47.5, -41.4], "range": [56.2, 47.5, 41.2], "range_without_RPBE": [7.8, 7.6, 7.2]}}}, "in_rev-vdW-DF2": {"apart": {"Ir(hfac)(CO)2*": "Ir to 4 Ir; C to 1 Ir (×4); O to 1 Ir"}, "along_the_path": {"before": {"eV_against_the_top_on_the_structures_mesh": -0.67, "parting_C8–H9_Å": 1.1, "bonded": "Ir to 5 Ir; C to 1 Ir (×2); C to 2 Ir"}, "top": {"eV_against_the_top_on_the_structures_mesh": 0.0, "parting_C8–H9_Å": 1.58, "bonded": "Ir to 5 Ir; C to 1 Ir (×2); C to 2 Ir; H to 1 Ir"}, "after": {"eV_against_the_top_on_the_structures_mesh": -0.23, "parting_C8–H9_Å": 2.28, "bonded": "Ir to 5 Ir; C to 1 Ir (×2); O to 1 Ir; C to 2 Ir; H to 1 Ir"}}, "at_the_top": {"bonds_to_the_slab_Å": {"Ir1–Ir(s)": [2.64, 2.65, 2.74, 2.79, 2.99], "C2–Ir(s)": [2.04], "C8–Ir(s)": [2.12, 2.14], "H9–Ir(s)": [1.66], "C10–Ir(s)": [2.12]}, "own_bonds_Å": {"Ir1–C2": 2.05, "C2–O3": 1.18, "Ir1–C4": 1.86, "C4–O5": 1.15, "O6–C7": 1.23, "C7–C8": 1.5, "C8–C10": 1.48, "Ir1–O11": 2.11, "C10–O11": 1.35, "C10–C12": 1.53, "C12–F13": 1.35, "C12–F14": 1.35, "C12–F15": 1.35, "C7–C16": 1.59, "C16–F17": 1.36, "C16–F18": 1.33, "C16–F19": 1.34}, "bader_charge_e": -0.51, "bader_charges_e": {"Ir1": 0.55, "C2": 0.83, "O3": -1.07, "C4": 1.01, "O5": -1.06, "O6": -1.08, "C7": 0.97, "C8": -0.22, "C10": 0.56, "O11": -0.94, "C12": 1.78, "F13": -0.63, "F14": -0.64, "F15": -0.61, "C16": 1.81, "F17": -0.62, "F18": -0.62, "F19": -0.61}, "work_function_eV": {"the_layer_alone": 6.36, "with_it": 6.47}, "wavenumbers_cm-1": "829i 43 54 63 74 80 92 95 100 111 118 125 133 146 161 185 219 225 232 239 260 288 341 371 396 416 419 434 463 466 483 492 506 515 530 536 567 585 635 673 695 719 777 801 997 1068 1088 1093 1099 1131 1144 1185 1259 1575 1798 1901 2029", "to_the_nearest_spectators_Å": ["F18–O(l) 2.70", "F14–O(l) 2.70", "O6–C(l) 2.71"], "structure_Å": "Ir1 0.00 0.00 0.88; C2 1.65 1.13 1.32; O3 2.09 1.61 2.31; C4 0.72 -1.21 2.09; O5 1.16 -1.86 2.94; O6 0.42 3.50 1.36; C7 -0.62 3.22 1.94; C8 -1.90 2.65 1.41; H9 -3.09 3.67 1.62; C10 -2.25 1.36 2.05; O11 -1.18 0.67 2.49; C12 -3.49 1.08 2.90; F13 -3.82 -0.23 2.84; F14 -4.55 1.81 2.49; F15 -3.27 1.39 4.19; C16 -0.68 3.58 3.49; F17 -1.82 4.26 3.74; F18 0.36 4.34 3.83; F19 -0.66 2.49 4.27; Ir(s) -0.25 1.66 -1.59; Ir(s) 0.29 -1.03 -1.52; Ir(s) 2.13 0.81 -0.63; Ir(s) -2.34 1.18 -0.05; Ir(s) -1.96 -1.45 -0.15; Ir(s) -2.91 3.89 -0.01; O(l) 2.89 4.81 3.01; O(l) -5.65 4.27 2.35; C(l) 0.31 6.18 1.03"}}, "notes": ["In RPBE the reactant lies above the free molecule at this structure, so barriers and rates from that state mean little there."], "doubts": ["Some of these results are doubtful; see the notes after them."], "notes_on_the_results": {"doubts": ["On PET-MAD 6 of 56 starts of Ir(hfac)(CO)2* broke up, so it may split where it reaches the slab, as most of those starts put it in a ready hole in the layer. Its state is only the lowest that stayed whole.", "In rev-vdW-DF2 1 of 4 starts of Ir(hfac)(CO)2* on the clean face didn't stay as they were. The lowest of those became Ir(hfac)(CO)* + CO*, 0.40 eV below the given state, which may be short-lived."]}, "run_times": ["a search for a fragment's layers with the learned potential PET-MAD (196 atoms): 5,091 s on 16 vCPUs (AMD EPYC).", "anneals by molecular dynamics, and relaxations with a learned potential, and not DFT (148 atoms): 40 s on one shared H100.", "relaxations with a learned potential, and not DFT (148 atoms): 1 s on one shared H100.", "rev-vdW-DF2 relaxation of a slab in our DFT code, 4 runs (148 atoms): 504 to 1,521 s each on 16 vCPUs (AMD EPYC, Intel Xeon).", "rev-vdW-DF2 single point on a slab in our DFT code, with a search for lower electronic states, 4 runs (148 to 167 atoms): 121 to 1,019 s each on 16 vCPUs (AMD EPYC, Intel Xeon).", "a search for a fragment's poses with the learned potential PET-MAD (139 atoms): 3,022 s on 16 vCPUs (AMD EPYC).", "a search for a step's saddles with the learned potential PET-MAD, 2 runs (139 to 167 atoms): 2,935 to 4,471 s each on 16 vCPUs (AMD EPYC, Intel Xeon).", "a search for a fragment's poses among spectators with the learned potential PET-MAD (167 atoms): 2,048 s on 16 vCPUs (Intel Xeon).", "rev-vdW-DF2 search for a saddle and its ends in our DFT code, with the learned potential PET-MAD choosing the steps (167 atoms): 6,283 s on 16 vCPUs (Intel Xeon).", "r²SCAN+rVV10 single point on a slab in our DFT code, with a search for lower electronic states, 2 runs (148 to 167 atoms): 468 to 1,028 s each on 16 vCPUs (Intel Xeon).", "optB88-vdW single point on a slab in our DFT code, with a search for lower electronic states, 2 runs (148 to 167 atoms): 105 to 122 s each on 16 vCPUs (AMD EPYC).", "RPBE single point on a slab in our DFT code, with a search for lower electronic states, 2 runs (148 to 167 atoms): 102 to 141 s each on 16 vCPUs (Intel Xeon).", "rev-vdW-DF2 force constants of an adsorbate by finite differences in our DFT code, 4 runs (167 atoms): 1,804 to 3,618 s each on 16 vCPUs (Intel Xeon)."]}